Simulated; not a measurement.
{"material": "Fddd TiSi₂(001) on P6₃/mmc Nb₄AlC₃(0001)", "family": "joints between two conductors", "design": {"substrate": "Nb4AlC3", "film": "TiSi2", "fit": 1}, "method": "One abrupt interface between two stoichiometric slabs in vacuum, at 0 K, with the film strained to the substrate. Indices are on the axes of each space group's standard setting. Each crystal was relaxed beforehand in r²SCAN+rVV10 in VASP. The learned potential PET-MAD ranked its faces and endings, and with D3 chose the arrangement, and but for magnetic metals and some other magnets set the film's thinning and inner displacements and each slab's far face, which DFT holds as they are. r²SCAN+rVV10 in our DFT code (PAW, 480 eV, dipole correction) relaxed up to 6 Å on each side of the interface, and the same atoms of each slab alone, for up to three pairs of endings. The values are those of the pair with the highest work of separation less the cost of its two cuts, which is the potential's less what the bare slabs gain in DFT.", "check_against_measurements": {"summary": "The works were compared with published values for 30 pairs. The 6 pairs of solid elements, whose values rest on estimated surface energies, were 0.27 J/m² off (root mean square), but the 24 of a metal on a carbide, nitride or boride, mostly measured as liquid drops and then raised by 28% (the median by which the solid metals' calculated surface energies exceed their liquids' measured surface tensions), were 1.3 J/m² too high on average, and their differences hardly beat predicting none (1.15 against 1.26 J/m²). The work functions of 41 faces, nearly all of elements, were 0.31 eV off, and 0.11 eV too low on average. Works between other compounds, and the distance, are unchecked. About a fifth of the library was added after this comparison: most of its magnets, ordered alloys and semimetals, every crystal of over 24 atoms, and those with Pr, Nd or a noble gas.", "properties": {"work of separation": {"bar": "missed, with an error in a change of 1.18 J/m², against a bar of 0.45 and 1.44 for predicting no change", "least_change_taken_as_resolved": "1.45 J/m²"}, "contact potential": {"bar": "missed, with an error in a change of 0.41 eV, against a bar of 0.30 and 0.82 for predicting no change", "least_change_taken_as_resolved": "0.45 eV"}}}, "warnings": ["Nothing tests how far the two crystals would react in time, or whether this interface could be grown. Other faces, endings or oxygen contents can give very different values."], "substrate": {"formula": "Nb4AlC3", "space_group": "P6_3/mmc", "lattice_lengths_A": [3.135, 3.135, 24.262], "face": "(0001)", "cells_in_the_ending": 1, "outer_planes_before_relaxing": "Nb, C at 1.2 Å, Nb at 2.5 Å", "on_the_relaxed_bare_face": "each element's outermost atom lies at a depth of 0.0 Å for Nb, 1.1 Å for C and 9.8 Å for Al", "bare_work_function_eV": 4.6}, "film": {"formula": "TiSi2", "space_group": "Fddd", "lattice_lengths_A": [4.777, 8.226, 8.508], "face": "(001)", "cells_in_the_ending": 1, "outer_planes_before_relaxing": "TiSi₂, TiSi₂ at 2.1 Å", "on_the_relaxed_bare_face": "each element's outermost atom lies at a depth of 0.0 Å for Ti and 0.0 Å for Si", "note": "The lattice lengths are the unstrained crystal's, and the bare levels the strained film's.", "bare_work_function_eV": 3.58}, "fit": "3 cells of TiSi₂(001) on 7 of Nb₄AlC₃(0001), with [310] along [5-4-10], in 59.6 Å² and 110 atoms; the film is strained by +0.8% and +0.2% in the plane and +0.1% along its normal", "values": {"work_of_separation_J_per_m2": 4.35, "shortest_distance_across_A": 2.55, "contact_potential_eV": -1.02}, "standard_errors": {}, "definitions": {"work_of_separation_J_per_m2": "The energy to part the interface into two relaxed slabs, with the film still strained.", "shortest_distance_across_A": "The shortest distance between an atom of the substrate and one of the film.", "contact_potential_eV": "The film's work function less the substrate's, on the bare faces that join."}, "search": ["the learned potential PET-MAD, with D3's dispersion, relaxed 32 placings of 2 pairs of endings, and has a work of separation of 4.91 J/m² for this one", "Nb₄AlC₃ ends, before relaxing and in one cell of its face, in Nb, C at 1.2 Å, Nb at 2.5 Å", "TiSi₂ ends, before relaxing and in one cell of its face, in TiSi₂, TiSi₂ at 2.1 Å"], "other_endings": [], "bonding": "shortest distance across 2.55 Å (Si–Nb, the film's atom first); contacts within 1.17 times their covalent radii and 0.7 Å of both atoms' shortest: Si–Nb 21.8 per nm² at 2.55–3.00 Å, Ti–Nb 10.1 per nm² at 2.72–3.09 Å", "structure": {"cell_A": [[-1.568, 8.146, 0.0], [-6.271, -5.43, 0.0], [0.0, 0.0, 35.84]], "symbols": "Al Nb C Nb C Nb C Nb Al Nb C Nb C Nb C Nb Al Nb C Nb C Nb C Nb Al Nb C Nb C Nb C Nb Al Nb C Nb C Nb C Nb Al Nb C Nb C Nb C Nb Al Nb C Nb C Nb C Nb Ti Si Si Ti Si Si Ti Si Si Ti Si Si Ti Si Si Ti Si Si Ti Si Si Ti Si Si Ti Si Si Ti Si Si Ti Si Si Ti Si Si Ti Si Si Ti Si Si Ti Si Si Ti Si Si Ti Si Si Ti Si Si", "substrate_atoms": 56, "positions_from_the_learned_potential_A": [[-3.13, -1.81, 6.56], [-4.71, -2.71, 8.77], [-4.7, -0.91, 9.94], [-3.14, -1.81, 11.24], [-4.71, -2.71, 12.57], [-4.69, -0.91, 13.92], [-3.13, -1.78, 15.25], [-4.7, -2.76, 16.43], [-4.7, 0.9, 6.56], [-6.27, 0.0, 8.77], [-6.27, 1.81, 9.94], [-4.71, 0.91, 11.24], [-6.26, -0.01, 12.57], [-6.25, 1.79, 13.91], [-4.69, 0.88, 15.26], [-6.28, -0.09, 16.4], [-1.56, 0.9, 6.56], [-3.14, 0.0, 8.77], [-3.14, 1.81, 9.94], [-1.57, 0.91, 11.24], [-3.14, -0.0, 12.57], [-3.17, 1.81, 13.91], [-1.6, 0.9, 15.21], [-3.11, 0.0, 16.51], [-3.13, 3.62, 6.56], [-4.71, 2.72, 8.77], [-4.7, 4.53, 9.94], [-3.14, 3.62, 11.24], [-4.7, 2.73, 12.57], [-4.7, 4.56, 13.92], [-3.18, 3.64, 15.19], [-4.76, 2.73, 16.41], [-6.27, 3.62, 6.56], [-0.0, 0.0, 8.77], [-6.27, -3.62, 9.94], [-6.27, 3.62, 11.24], [-7.83, 2.71, 12.57], [-6.29, -3.62, 13.9], [-6.27, 3.63, 15.14], [-6.25, -5.4, 16.35], [-6.27, -1.81, 6.56], [-1.57, 2.72, 8.77], [-1.57, 4.53, 9.94], [-6.27, -1.81, 11.24], [-1.58, 2.71, 12.57], [-1.57, 4.53, 13.87], [-6.27, -1.85, 15.2], [-1.65, 2.76, 16.35], [-1.56, 6.33, 6.56], [-3.14, 5.43, 8.77], [-1.57, -0.91, 9.94], [-1.57, 6.34, 11.24], [-3.14, 5.44, 12.57], [-1.57, -0.89, 13.9], [-1.53, 6.35, 15.19], [-3.06, 5.48, 16.38], [-2.67, 3.63, 29.28], [-3.09, 6.41, 29.27], [-6.95, -0.07, 29.26], [-4.24, 5.43, 27.2], [-2.17, 7.26, 27.16], [-1.61, 4.51, 27.16], [-1.89, 5.89, 25.06], [-5.51, -0.45, 25.06], [-2.97, -1.35, 25.06], [-6.59, -1.35, 22.94], [-2.97, 4.99, 22.95], [-7.08, 1.37, 22.93], [-2.65, 3.63, 20.82], [-3.2, 6.3, 20.86], [-6.95, 0.04, 20.79], [-5.74, 1.05, 18.77], [-2.53, 7.16, 18.52], [-1.64, 4.5, 18.53], [-4.24, -0.9, 29.28], [-4.66, 1.88, 29.27], [-2.25, 0.83, 29.26], [-5.81, 0.91, 27.2], [-3.74, 2.74, 27.16], [-3.18, -0.02, 27.16], [-3.46, 1.36, 25.06], [-0.81, 0.45, 25.06], [-6.11, 2.27, 25.06], [-1.89, -0.46, 22.98], [-4.55, 0.5, 22.97], [-2.38, 2.28, 22.97], [-4.3, -0.92, 20.94], [-4.69, 1.83, 20.87], [-2.12, 0.95, 20.94], [-0.98, 1.68, 18.77], [-3.44, 2.63, 18.59], [-3.2, 0.05, 19.04], [-7.37, 2.72, 29.28], [-6.23, -2.64, 29.27], [-5.38, 4.45, 29.26], [-1.11, 1.81, 27.2], [-5.3, -1.79, 27.16], [-6.31, 3.6, 27.16], [-5.02, -3.17, 25.06], [-3.94, 4.07, 25.06], [-1.4, 3.17, 25.06], [-5.03, 3.18, 22.97], [-6.12, -4.06, 22.94], [-3.93, -2.29, 22.98], [-7.4, 2.72, 20.75], [-6.27, -2.68, 20.81], [-5.35, 4.53, 20.87], [-4.35, 5.38, 18.77], [-5.24, -1.52, 18.62], [-6.28, 3.62, 18.55]], "relaxed_positions_A": [[-3.13, -1.81, 6.56], [-4.71, -2.71, 8.77], [-4.7, -0.91, 9.94], [-3.14, -1.81, 11.24], [-4.71, -2.71, 12.57], [-4.7, -0.91, 13.92], [-3.13, -1.79, 15.22], [-4.69, -2.76, 16.43], [-4.7, 0.9, 6.56], [-6.27, 0.0, 8.77], [-6.27, 1.81, 9.94], [-4.71, 0.91, 11.24], [-6.26, -0.01, 12.57], [-6.27, 1.8, 13.92], [-4.69, 0.89, 15.22], [-6.27, -0.09, 16.38], [-1.56, 0.9, 6.56], [-3.14, 0.0, 8.77], [-3.14, 1.81, 9.94], [-1.57, 0.91, 11.24], [-3.14, -0.0, 12.57], [-3.15, 1.81, 13.92], [-1.58, 0.91, 15.2], [-3.13, 0.0, 16.45], [-3.13, 3.62, 6.56], [-4.71, 2.72, 8.77], [-4.7, 4.53, 9.94], [-3.14, 3.62, 11.24], [-4.7, 2.72, 12.57], [-4.69, 4.54, 13.93], [-3.16, 3.65, 15.18], [-4.74, 2.73, 16.4], [-6.27, 3.62, 6.56], [-0.0, 0.0, 8.77], [-6.27, -3.62, 9.94], [-6.27, 3.62, 11.24], [-7.84, 2.71, 12.57], [-6.27, -3.61, 13.91], [-6.27, 3.62, 15.16], [-6.26, -5.4, 16.37], [-6.27, -1.81, 6.56], [-1.57, 2.72, 8.77], [-1.57, 4.53, 9.94], [-6.27, -1.81, 11.24], [-1.57, 2.71, 12.56], [-1.57, 4.53, 13.88], [-6.26, -1.84, 15.19], [-1.63, 2.76, 16.33], [-1.56, 6.33, 6.56], [-3.14, 5.43, 8.77], [-1.57, -0.91, 9.94], [-1.57, 6.34, 11.24], [-3.13, 5.43, 12.56], [-1.57, -0.89, 13.91], [-1.54, 6.35, 15.18], [-3.05, 5.48, 16.38], [-2.67, 3.64, 29.34], [-3.09, 6.42, 29.32], [-6.95, -0.06, 29.32], [-4.24, 5.44, 27.25], [-2.17, 7.28, 27.22], [-1.61, 4.52, 27.22], [-1.89, 5.9, 25.11], [-5.51, -0.44, 25.12], [-2.97, -1.34, 25.12], [-6.59, -1.34, 22.98], [-2.97, 5.0, 23.0], [-7.07, 1.37, 22.97], [-2.67, 3.64, 20.86], [-3.18, 6.32, 20.9], [-6.94, 0.03, 20.8], [-5.72, 1.05, 18.8], [-2.46, 7.16, 18.58], [-1.64, 4.45, 18.58], [-4.24, -0.89, 29.34], [-4.66, 1.89, 29.32], [-2.24, 0.84, 29.32], [-5.81, 0.92, 27.25], [-3.73, 2.75, 27.22], [-3.18, -0.01, 27.22], [-3.45, 1.37, 25.11], [-0.81, 0.46, 25.12], [-6.1, 2.28, 25.12], [-1.88, -0.45, 23.02], [-4.55, 0.5, 23.02], [-2.37, 2.28, 23.01], [-4.29, -0.9, 20.96], [-4.69, 1.83, 20.91], [-2.15, 0.95, 20.95], [-1.0, 1.68, 18.75], [-3.5, 2.64, 18.67], [-3.18, 0.02, 19.0], [-7.37, 2.73, 29.34], [-6.22, -2.63, 29.32], [-5.38, 4.46, 29.32], [-1.1, 1.82, 27.25], [-5.3, -1.78, 27.22], [-6.31, 3.61, 27.22], [-5.02, -3.16, 25.11], [-3.94, 4.09, 25.12], [-1.4, 3.18, 25.12], [-5.03, 3.19, 23.02], [-6.11, -4.05, 22.97], [-3.93, -2.27, 23.02], [-7.39, 2.71, 20.78], [-6.28, -2.67, 20.81], [-5.34, 4.54, 20.89], [-4.35, 5.43, 18.8], [-5.25, -1.52, 18.64], [-6.26, 3.64, 18.6]], "largest_force_eV_per_A": 0.017}, "run_times": ["structure search with the learned potential PET-MAD and D3 (110 atoms): 143 s on 16 vCPUs (Intel Xeon).", "r²SCAN+rVV10 relaxation of a slab in our DFT code, 3 runs (54 to 110 atoms): 25 to 139 s each on 16 vCPUs (AMD EPYC).", "r²SCAN+rVV10 single point of a slab in our DFT code, 3 runs (54 to 110 atoms): 48 to 587 s each on 16 vCPUs (AMD EPYC, Intel Xeon)."]}